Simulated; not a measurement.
{"formula": "ZnTiAs2O6", "space_group": "Cm", "property": "band gap", "method": {"name": "HSE06, without phonons or spin–orbit coupling, but for the values that name the coupling", "program": "dft"}, "notes": ["HSE06's band edges were sought on its k-mesh, at points where the ground state's bands lie at or near their edges, and where its own levels pointed to a narrower gap. So a place that symmetry doesn't fix is usually taken from those bands, and is only rough.", "Coordinates of k are in the reciprocal axes of the conventional cell."], "values": {"band_gap_eV": 4.15, "gap_type": "indirect", "valence_top_at": "near k = (1.07, 0.2, −0.21)", "conduction_bottom_at": "zone-boundary point k = (0, 0, 0.5)", "least_direct_gap_eV": 4.34, "least_direct_gap_at": "zone-boundary point k = (0, 0, 0.5)", "band_gap_with_spin_orbit_eV": 4.15}, "structure": {"cell": {"a": 9.525, "b": 5.705, "c": 6.402, "beta": 128.25}, "sites": [["Zn", "2a", 0, 0, 0], ["Ti", "2a", 0.4969, 0, 0.5647], ["As", "2a", 0.1756, 0, 0.5988], ["As", "2a", 0.6842, 0, 0.0921], ["O", "2a", 0.2411, 0, 0.385], ["O", "2a", 0.7604, 0, 0.8926], ["O", "4b", 0.0221, 0.2413, 0.4169], ["O", "4b", 0.0245, 0.2829, 0.8618]], "relaxed_in": "r²SCAN", "starting_structure": "a calculated one from the Alexandria database"}, "ground_state": {"method": "r²SCAN", "program": "dft", "energy_above_hull_meV_per_atom": 76, "band_gap_eV": 3.13, "magnetic_order": "none"}, "notes_on_the_results": {"notes": ["Spin–orbit coupling doesn't change the gap in r²SCAN on this structure, and so is taken not to change HSE06's.", "The remaining notes are on the crystal's structure and ground state.", "The crystal's relaxation began in space group P1 with 10 atoms in the primitive cell, and ended within 0.03 Å of the higher symmetry of space group Cm."], "on_the_method": {"known_error": "In our tests on 35 oxides of early transition metals to which it gave over 4 eV, HSE06's gap was always wider than the measured one, mostly an edge of absorption, by 1.0 eV on average."}}, "run_times": {"this_property": ["HSE06 single point with band energies (10 atoms, 48 k-points, bands at 9 k-points): 15 s on 16 vCPUs (AMD EPYC).", "r²SCAN+SOC single point with band energies (10 atoms, 4×4×4 k-mesh, with a search for the band edges over many further k-points): 20 s on 16 vCPUs (AMD EPYC).", "Together these used 9.3 vCPU-minutes.", "Of these, the runs added for a study of the band edges with spin–orbit coupling (methods run: r²SCAN+SOC) used 5.3 vCPU-minutes.", "A calculation may also rest on runs that weren't added for it."]}}